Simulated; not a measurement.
{"formula": "Mg2CoO4", "space_group": "Fd-3m", "property": "refractive index and optical absorption", "method": {"name": "r²SCAN+U by independent particles, moved to HSE06's gap, without excitons, local fields, phonons or spin–orbit coupling", "program": "dft", "known_error": "We have no test on magnets, and in our tests on 54 other crystals with direct gaps over 1.2 eV, it missed the refractive index measured below the gap by 3% on average."}, "notes": ["In a magnet one shift for all transitions is crude, and those within an ion's own shell, which colour many such crystals, are missing. Its magnetic order, with its orbitals, has less symmetry than the given structure, and so adds to any difference between polarisations. Domains, or warmth, would average that part out.", "The onsets share the error of HSE06's gap. In our tests on 44 magnetic insulators of 3d metals, HSE06 missed the measured gap, mostly an edge of absorption, by 0.7 eV on average, and was usually too wide.", "The remaining notes are on the crystal's structure and ground state.", "In our tests on oxides, the gap in r²SCAN with a U missed measured ones by 0.5 eV on average, and was about as often too wide as too narrow.", "r²SCAN+U can choose the wrong magnetic order, or give one to a crystal that really has none."], "caution": "Some of these results are doubtful; see the notes after them.", "values": {"refractive_index_at_long_wavelengths": 2.21, "electronic_permittivity": 4.9, "refractive_index_at_589_nm": 2.45, "abbe_number": null, "onset_of_direct_absorption_at_1_per_μm_eV": 2.75, "onset_above_band_gap_eV": 0.17, "onset_of_direct_absorption_at_10_per_μm_eV": 2.87, "direct_absorption_at_589_nm_per_μm": 0, "efficiency_of_an_ideal_solar_cell_0.5_μm_thick_by_direct_absorption_percent": 7.6}, "structure": {"origin_choice": 2, "cell": {"a": 8.315}, "sites": [["Mg", "16c", 0, 0, 0], ["Co", "8b", 0.375, 0.375, 0.375], ["O", "32e", 0.2488, 0.2488, 0.2488]], "relaxed_in": "r²SCAN+U (U = 2.3 eV on Co)", "starting_structure": "a calculated one from the Open Quantum Materials Database"}, "ground_state": {"method": "r²SCAN+U", "program": "dft", "energy_above_hull_meV_per_atom": 138, "magnetic_order": "antiferromagnetic"}, "notes_on_the_results": {"notes": ["Every transition is moved up by 1.20 eV, which makes the least direct gap 2.58 eV, as in HSE06. That is also its band gap.", "The transition across r²SCAN+U's least direct gap is forbidden or nearly so: its Kane energy 2|p|²/m is under 0.01 eV. No transition at that point up to 3.0 eV higher has a mean Kane energy of 1 eV.", "The polarisations' onsets lie close together: their spread, from where one reaches 1 per μm to where all do, is 0.02 eV.", "Up to 10 eV, the mean ε₂, smoothed by 0.1 eV, has peaks of 5.6 at 3.1 eV, 8.3 at 4.1 eV and 3.6 at 6.5 eV.", "The mean index rises by 0.3038 from 656 to 486 nm, for an Abbe number of 4.8, which doesn't count, since the crystal absorbs at or near those wavelengths.", "Sunlight (AM1.5G) offers 5.2 mA/cm² above the band gap of 2.58 eV, of which a film 500 nm thick on a mirror, with no reflection at its front, absorbs 3.6. With only the radiative loss of a perfect absorber with that gap, a film's efficiency would be 7.6%.", "The order of its spins splits polarisations that the given structure makes alike, so the spread of the onsets is unsure, and the birefringence may owe something to that order."]}, "run_times": {"this_property": ["HSE06 single point (28 atoms, 32 k-points, spin-polarised): 42 s on 16 vCPUs (AMD EPYC).", "r²SCAN+U single point with independent-particle optics (28 atoms, 150 k-points, 75-point k-mesh for the optics, 212 bands, k·p interpolation between the k-points, spin-polarised): 73 s on 16 vCPUs (AMD EPYC).", "r²SCAN+U single point with independent-particle optics (28 atoms, 150 k-points, 1 k-point for the optics, 55 empty bands, spin-polarised): 73 s on 16 vCPUs (AMD EPYC).", "Together these used 50 vCPU-minutes."]}}